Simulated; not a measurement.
{"material": "amorphous SiO₂/largely crystalline HfO₂ with an oxide layer of 75% Ti and 25% Lu", "family": "dipole layers between amorphous silica and largely crystalline hafnia", "design": {"dopant": "Ti", "codopant": "Lu", "share": 25}, "added_cations_1e14_per_cm2": {"Lu": 1.81, "Ti": 5.44}, "method": "Learned potentials made this structure. NEP89 quenched the two films, and PET-MAD relaxed them, and then, with every mass set to 25 u, melted the middle of the stack at 5000 K, held it at 3200 K for 4.5 ps, cooled it to 1400 K in 9 ps and then to 100 K, and relaxed it. r²SCAN at 500 eV (PAW, Γ point, dipole correction) then relaxed it for up to 12 steps, towards 0.12 eV/Å. Atoms tagged 0 stayed where the potentials put them, and those tagged 2 moved as one body. The undoped stacks' and crystalline oxides' values were calculated beforehand in the DFT code, with the same PAW files. A threshold shift is the vacuum step of a blank, which is the same stack with a layer of HfO₂, less this stack's.", "check_against_measurements": "This method missed its check: for six elements, differences between mean shifts were 0.32 V off, where 0.25 was allowed and predicting no change gives 0.44. That supports a large change's direction, and not its size. The other quantities are unchecked. No measured shift was compared for Lu. Measured with Ti alone, in other stacks: about +0.25 V for 1 nm of its oxide (Maeng et al., Applied Physics Letters 96, 082905, 2010).", "limits": "There is no silicon channel, gate metal or fixed charge, and the layer was put at the interface by hand. The potentials have no explicit long-range electrostatics. PET-MAD's energies favour large dipoles more than r²SCAN's do, so it probably exaggerates differences between layers. The slab's free faces can set its gap. The melt's height is fixed by an assumed volume for each oxide, which the added thickness mostly repeats.", "note": "This is one small glass. Its step scatters from glass to glass by 0.6 to 1.2 V, depending on the layer, so only the mean of many is a prediction. A state's shares are as the DFT code divides it among the atoms, and another division would give other shares.", "zero_of_the_shifts": "The blank only adds HfO₂ to HfO₂, which should shift nothing, yet its vacuum step lies 0.26 ± 0.05 V from that of the stack with no layer, for an unknown cause. So the zero of these shifts is unsure by about that much, and those from the blank were mostly more negative than the measured ones. This layer's mean shift is negative from the blank and positive from the stack with no layer, so the calculation doesn't show which way it moves a threshold.", "threshold_shift_of_all_cells_V": {"mean": -0.099, "standard_error": 0.064, "cells": 126, "mean_from_the_stack_with_no_layer": 0.167}, "r2SCAN": {"vacuum_step_hafnia_less_silica_eV": -0.477, "slab_gap_eV": 3.168, "highest_filled_state_shares": {"O": 0.95, "Si": 0.0, "Hf": 0.05, "Ti": 0.0, "Lu": 0.0}, "lowest_empty_state_shares": {"O": 0.2, "Si": 0.0, "Hf": 0.01, "Ti": 0.78, "Lu": 0.01}, "threshold_shift_V": -1.45, "largest_force_left_eV_per_angstrom": 0.068, "dopants": {"Lu": {"effective_coordination_number": 5.17, "oxygen_bond_angstrom": 2.199, "share_of_its_oxygens_on_Si": 0.38, "share_of_its_oxygens_on_Hf": 0.38}, "Ti": {"effective_coordination_number": 4.53, "oxygen_bond_angstrom": 1.879, "share_of_its_oxygens_on_Si": 0.17, "share_of_its_oxygens_on_Hf": 0.62}}, "Si_O_Si_bridges": 45, "oxygens_on_one_Si": 6, "O_O_bonds": 0}, "structure_from_the_learned_potentials": {"cell_angstrom": [10.5, 10.5, 29.0], "elements": "O O O O Si O O Si Si Si O O Si O O O O Si Si O O O O O Si Si O Si O O O O O Si Si Si O Si Si Si Si O O O O O O Si O O O O O O O O O O Si Si Si O O Si O O Si O O O Si O O O O O Hf O O Hf O O O O Hf O O O O O O O Hf O Hf O Hf O O Hf O O Hf Hf Hf Hf O Hf Hf O O Hf O O Hf O O O O O O Hf Hf O Hf O O O O O Hf Hf Hf O O Hf O Hf O O Hf O O O O Ti Ti Ti O Lu Lu O O O Ti Ti O O O O O O Ti O O O O", "tags": "10110100000110001001000101100101011111111000110110010101111011101001000121111222212212211111221112221112111221121212212121112112121222221221122211111111111111111111111", "positions_angstrom": [[2.438, 6.881, 10.151], [8.428, 9.501, 7.425], [1.199, 2.485, 9.669], [0.76, 6.314, 12.679], [6.46, 1.243, 5.948], [7.076, 6.802, 11.833], [7.334, 5.438, 5.665], [0.918, 10.482, 6.463], [5.293, 10.36, 8.193], [8.407, 6.592, 6.124], [3.147, 2.494, 6.032], [0.247, 1.897, 15.849], [6.495, 8.065, 11.033], [2.041, 4.934, 6.002], [6.105, 4.55, 7.915], [6.341, 0.931, 7.541], [5.19, 0.009, 9.797], [0.314, 2.493, 8.275], [7.405, 8.448, 8.12], [1.899, 9.796, 10.314], [0.814, 1.424, 7.185], [8.409, 8.034, 5.293], [5.873, 8.886, 7.732], [4.631, 5.376, 9.966], [0.693, 5.272, 6.869], [6.231, 0.352, 11.004], [5.795, 1.529, 12.01], [3.574, 0.929, 6.077], [9.287, 2.164, 8.668], [5.2, 2.961, 10.018], [3.861, 0.274, 7.552], [2.339, 7.458, 14.306], [2.281, 0.068, 5.565], [0.662, 9.417, 9.292], [2.294, 6.214, 13.266], [10.435, 5.115, 11.921], [6.608, 4.154, 11.98], [0.948, 6.597, 9.609], [9.055, 1.176, 9.942], [7.356, 5.428, 12.676], [1.916, 10.034, 11.945], [7.872, 6.982, 7.616], [10.147, 10.115, 5.514], [5.003, 0.852, 5.278], [6.519, 9.486, 11.835], [0.122, 7.96, 9.704], [0.218, 3.897, 7.534], [5.425, 3.081, 11.665], [1.619, 1.237, 12.103], [9.927, 5.966, 6.098], [1.153, 6.205, 8.097], [4.935, 7.798, 10.66], [7.592, 0.254, 5.288], [0.643, 9.442, 12.729], [3.555, 4.084, 8.042], [7.541, 0.862, 10.213], [3.565, 6.24, 12.286], [4.126, 3.496, 12.521], [0.771, 2.34, 11.236], [6.264, 4.364, 6.283], [3.902, 6.57, 10.729], [9.937, 10.383, 9.633], [0.067, 5.455, 10.347], [4.898, 4.13, 8.956], [9.711, 1.846, 11.289], [6.743, 2.852, 5.834], [3.355, 4.049, 6.416], [0.757, 3.713, 12.099], [0.94, 9.397, 7.667], [4.732, 4.597, 5.728], [8.635, 9.6, 5.816], [7.423, 8.349, 9.729], [4.608, 9.543, 21.906], [6.613, 8.518, 15.07], [0.719, 0.752, 19.914], [3.189, 4.208, 20.082], [7.141, 6.108, 19.434], [7.377, 0.796, 23.666], [2.079, 9.541, 21.7], [0.837, 2.543, 23.288], [7.376, 7.799, 23.678], [8.508, 7.916, 19.83], [7.376, 4.292, 23.672], [4.933, 4.297, 23.714], [7.089, 9.559, 19.555], [4.933, 7.791, 23.717], [4.612, 2.545, 21.901], [3.209, 9.615, 18.215], [8.4, 2.553, 18.158], [6.082, 4.415, 19.375], [3.278, 0.867, 20.097], [5.552, 1.949, 17.687], [6.082, 2.544, 23.295], [9.855, 9.542, 21.909], [1.966, 2.544, 19.631], [8.83, 5.944, 18.084], [6.89, 2.638, 19.521], [4.935, 0.796, 23.717], [7.328, 6.052, 21.717], [6.08, 9.543, 23.298], [9.027, 7.913, 16.074], [3.261, 7.807, 20.067], [5.907, 6.716, 15.605], [0.832, 6.044, 23.291], [9.752, 0.823, 18.475], [2.524, 6.135, 16.133], [8.48, 0.676, 20.03], [3.494, 7.793, 22.186], [6.076, 6.044, 23.298], [8.49, 4.275, 20.093], [0.345, 9.661, 18.02], [8.741, 7.795, 22.199], [8.337, 9.693, 17.816], [7.326, 9.545, 21.713], [2.141, 5.962, 19.644], [4.611, 6.045, 21.898], [10.189, 4.297, 23.719], [2.91, 1.969, 17.893], [2.13, 7.797, 23.664], [0.8, 7.551, 19.382], [9.857, 6.047, 21.905], [9.665, 4.172, 18.502], [1.744, 9.449, 19.564], [5.637, 9.692, 18.073], [3.497, 4.295, 22.183], [4.44, 0.134, 15.384], [6.191, 6.701, 17.56], [2.083, 2.546, 21.7], [5.943, 7.781, 19.804], [2.13, 4.29, 23.657], [4.508, 7.954, 18.314], [3.499, 0.794, 22.183], [8.745, 4.296, 22.198], [10.19, 0.795, 23.717], [9.859, 2.547, 21.905], [0.835, 9.541, 23.29], [0.889, 7.212, 16.578], [8.747, 0.795, 22.195], [2.13, 0.791, 23.654], [3.293, 6.276, 18.006], [9.76, 7.88, 17.976], [2.081, 6.05, 21.704], [10.188, 7.792, 23.722], [7.332, 2.549, 21.711], [5.524, 2.873, 14.821], [3.97, 3.721, 14.364], [7.957, 9.48, 15.765], [1.713, 2.676, 16.546], [4.426, 5.297, 15.41], [0.396, 0.768, 14.145], [0.221, 8.234, 14.726], [0.429, 2.518, 18.23], [3.244, 9.705, 12.833], [1.71, 9.881, 15.166], [4.443, 0.67, 18.588], [5.691, 1.43, 15.881], [9.358, 9.954, 14.633], [8.956, 5.097, 12.508], [2.823, 2.516, 15.073], [1.519, 4.469, 16.845], [0.712, 4.518, 19.673], [7.295, 0.748, 15.736], [3.372, 9.35, 14.747], [4.12, 7.866, 16.053], [6.966, 5.698, 14.201], [2.29, 4.95, 14.247], [5.868, 0.848, 19.896]]}, "structure_after_r2SCAN": {"cell_angstrom": [10.5, 10.5, 29.0], "elements": "O O O O Si O O Si Si Si O O Si O O O O Si Si O O O O O Si Si O Si O O O O O Si Si Si O Si Si Si Si O O O O O O Si O O O O O O O O O O Si Si Si O O Si O O Si O O O Si O O O O O Hf O O Hf O O O O Hf O O O O O O O Hf O Hf O Hf O O Hf O O Hf Hf Hf Hf O Hf Hf O O Hf O O Hf O O O O O O Hf Hf O Hf O O O O O Hf Hf Hf O O Hf O Hf O O Hf O O O O Ti Ti Ti O Lu Lu O O O Ti Ti O O O O O O Ti O O O O", "tags": "10110100000110001001000101100101011111111000110110010101111011101001000121111222212212211111221112221112111221121212212121112112121222221221122211111111111111111111111", "positions_angstrom": [[2.469, 6.891, 10.116], [8.428, 9.501, 7.425], [1.225, 2.505, 9.642], [0.79, 6.342, 12.619], [6.46, 1.243, 5.948], [7.114, 6.769, 11.768], [7.334, 5.438, 5.665], [0.918, 10.482, 6.463], [5.293, 10.36, 8.193], [8.407, 6.592, 6.124], [3.147, 2.494, 6.032], [0.26, 1.912, 15.694], [6.531, 8.054, 11.01], [2.041, 4.934, 6.002], [6.105, 4.55, 7.915], [6.341, 0.931, 7.541], [5.217, 0.01, 9.795], [0.314, 2.493, 8.275], [7.405, 8.448, 8.12], [1.984, 9.801, 10.251], [0.814, 1.424, 7.185], [8.409, 8.034, 5.293], [5.873, 8.886, 7.732], [4.653, 5.375, 9.954], [0.693, 5.272, 6.869], [6.259, 0.331, 11.009], [5.818, 1.518, 11.996], [3.574, 0.929, 6.077], [9.287, 2.164, 8.668], [5.217, 2.941, 9.981], [3.861, 0.274, 7.552], [2.388, 7.483, 14.214], [2.281, 0.068, 5.565], [0.703, 9.424, 9.291], [2.333, 6.234, 13.195], [10.472, 5.115, 11.893], [6.667, 4.119, 11.905], [0.969, 6.607, 9.604], [9.087, 1.177, 9.952], [7.395, 5.394, 12.61], [1.999, 10.047, 11.88], [7.872, 6.982, 7.616], [10.147, 10.115, 5.514], [5.003, 0.852, 5.278], [6.54, 9.46, 11.833], [0.153, 7.975, 9.716], [0.218, 3.897, 7.534], [5.461, 3.064, 11.619], [1.695, 1.246, 12.034], [9.927, 5.966, 6.098], [1.153, 6.205, 8.097], [4.979, 7.803, 10.596], [7.592, 0.254, 5.288], [0.705, 9.442, 12.613], [3.555, 4.084, 8.042], [7.586, 0.83, 10.238], [3.62, 6.266, 12.243], [4.152, 3.522, 12.428], [0.823, 2.354, 11.209], [6.264, 4.364, 6.283], [3.937, 6.588, 10.687], [9.998, 10.406, 9.641], [0.091, 5.453, 10.322], [4.898, 4.13, 8.956], [9.763, 1.858, 11.288], [6.743, 2.852, 5.834], [3.355, 4.049, 6.416], [0.808, 3.722, 12.072], [0.94, 9.397, 7.667], [4.732, 4.597, 5.728], [8.635, 9.6, 5.816], [7.467, 8.371, 9.722], [4.656, 9.5, 21.74], [6.616, 8.526, 14.928], [0.761, 0.715, 19.752], [3.221, 4.17, 19.911], [7.188, 6.062, 19.28], [7.425, 0.754, 23.5], [2.127, 9.498, 21.534], [0.885, 2.5, 23.122], [7.425, 7.756, 23.512], [8.552, 7.878, 19.672], [7.425, 4.249, 23.506], [4.982, 4.254, 23.548], [7.128, 9.522, 19.409], [4.982, 7.748, 23.551], [4.661, 2.502, 21.735], [3.241, 9.588, 18.062], [8.443, 2.506, 17.991], [6.135, 4.374, 19.218], [3.318, 0.835, 19.929], [5.612, 1.937, 17.557], [6.13, 2.501, 23.129], [9.904, 9.5, 21.743], [2.005, 2.519, 19.474], [8.873, 5.908, 17.917], [6.944, 2.598, 19.362], [4.983, 0.753, 23.551], [7.376, 6.009, 21.551], [6.129, 9.5, 23.132], [9.039, 7.881, 15.905], [3.291, 7.771, 19.908], [5.925, 6.724, 15.489], [0.88, 6.001, 23.125], [9.797, 0.789, 18.329], [2.541, 6.127, 16.027], [8.517, 0.642, 19.868], [3.542, 7.75, 22.02], [6.125, 6.001, 23.132], [8.539, 4.227, 19.921], [0.378, 9.624, 17.867], [8.789, 7.752, 22.033], [8.364, 9.648, 17.659], [7.375, 9.502, 21.547], [2.164, 5.917, 19.493], [4.659, 6.002, 21.732], [10.237, 4.254, 23.553], [2.947, 1.956, 17.735], [2.178, 7.754, 23.498], [0.832, 7.508, 19.208], [9.905, 6.004, 21.739], [9.7, 4.132, 18.322], [1.776, 9.41, 19.403], [5.675, 9.657, 17.937], [3.545, 4.252, 22.017], [4.456, 0.165, 15.344], [6.236, 6.671, 17.416], [2.132, 2.503, 21.534], [5.987, 7.737, 19.66], [2.178, 4.248, 23.491], [4.542, 7.929, 18.19], [3.547, 0.751, 22.017], [8.793, 4.253, 22.032], [10.238, 0.752, 23.551], [9.908, 2.504, 21.739], [0.884, 9.498, 23.124], [0.905, 7.197, 16.425], [8.795, 0.752, 22.029], [2.178, 0.748, 23.488], [3.331, 6.246, 17.867], [9.787, 7.845, 17.824], [2.129, 6.007, 21.538], [10.236, 7.749, 23.556], [7.38, 2.506, 21.545], [5.588, 2.904, 14.704], [4.022, 3.738, 14.277], [7.977, 9.456, 15.627], [1.739, 2.666, 16.414], [4.447, 5.311, 15.305], [0.371, 0.774, 14.009], [0.25, 8.221, 14.571], [0.468, 2.482, 18.08], [3.314, 9.723, 12.774], [1.723, 9.905, 15.059], [4.487, 0.638, 18.439], [5.743, 1.45, 15.759], [9.374, 9.93, 14.477], [8.998, 5.068, 12.48], [2.879, 2.526, 14.966], [1.54, 4.457, 16.72], [0.738, 4.48, 19.504], [7.332, 0.735, 15.59], [3.395, 9.373, 14.697], [4.15, 7.881, 15.949], [6.989, 5.671, 14.124], [2.304, 4.959, 14.151], [5.907, 0.807, 19.75]]}, "run_times": ["melt and quench of 2 cells with the learned potential PET-MAD, 64 runs (167 atoms): 2,076 to 5,847 s each on 4 vCPUs (AMD EPYC, Intel Xeon).", "r²SCAN relaxation, 128 runs (167 atoms): 122 to 1,165 s each on 16 vCPUs (AMD EPYC, Intel Xeon).", "HSE06 single point, 4 runs (167 atoms): 754 to 1,381 s each on 16 vCPUs (Intel Xeon)."]}